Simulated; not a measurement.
{"formula": "Sm4Ge3S12", "space_group": "R3c", "property": "effective masses", "method": {"name": "r²SCAN without spin–orbit coupling or phonons, as the bare bands' conductivity masses, averaged over each edge's carriers at 300 K", "program": "Our DFT code and BoltzTraP2 26.3.1"}, "notes": ["A carrier's mass is the harmonic mean over directions.", "The distance to the next band is the least at one k-point, among the states within 0.1 eV of the edge.", "Real 4f levels, which are left out, can lie within the gap, and then take the place of a band edge.", "Spin–orbit coupling splits a degenerate valence top, and can make the holes' density-of-states mass lighter.", "Coordinates of k are in the reciprocal axes of the conventional cell.", "The remaining notes are on the crystal's structure and ground state.", "Sm is calculated as trivalent, with its 4f electrons held in the core, so their moment and levels are left out. Its PAW file is pslibrary's, regenerated with an added f projector that was set by agreement with VASP.", "Sm's empty 4f level may really lie below the conduction band, and narrow the gap.", "The gap in r²SCAN is usually too narrow, unless a real 4f level lies inside it."], "caution": "Some of these results are doubtful; see the notes after them.", "structure": {"cell": {"a": 19.312, "c": 7.896}, "sites": [["Sm", "6a", 0, 0, 0], ["Sm", "18b", 0.0064, 0.2345, 0.2154], ["Ge", "18b", 0.1467, 0.4678, 0.3299], ["S", "18b", 0.0633, 0.3927, 0.5317], ["S", "18b", 0.0884, 0.2023, 0.505], ["S", "18b", 0.1231, 0.0592, 0.2498], ["S", "18b", 0.1516, 0.3789, 0.1637]], "relaxed_in": "r²SCAN", "starting_structure": "a calculated one from the Materials Project"}, "values": {"electron_mass_mₑ": 3.3, "electron_masses_by_direction_mₑ": {"in the ab plane": 4.4, "along c": 2.2}, "electron_density_of_states_mass_mₑ": 7.4, "effective_density_of_conduction_states_at_300_K_per_cm3": 5e+20, "conduction_bottom_at": "near k = (0, 0.67, 0.05)", "distance_to_the_next_conduction_band_eV": 0.0, "hole_mass_mₑ": 1.8, "hole_masses_by_direction_mₑ": {"in the ab plane": 1.6, "along c": 2.4}, "hole_density_of_states_mass_mₑ": 3.2, "effective_density_of_valence_states_at_300_K_per_cm3": 1.4e+20, "valence_top_at": "Γ", "distance_to_the_next_valence_band_eV": 0.0}, "ground_state": {"method": "r²SCAN", "program": "our DFT code", "energy_above_hull_meV_per_atom": 0, "magnetic_order_without_4f_moments": "none"}, "notes_on_the_results": {"notes": ["Two bands meet at the valence top, to within 5 meV."], "on_the_method": {"known_error": "We have no test on bands as narrow as its electrons', whose masses depend strongly on the functional, and whose real carriers often hop as small polarons."}}, "run_times": {"this_property": ["Our DFT code, r²SCAN single point with band energies, 7 runs (38 atoms, 3×3×3 k-mesh): from 14 s (bands at 2 k-points) to 3.1 min (bands at 320 k-points) on 16 vCPUs (AMD EPYC), summing to 11 min.", "BoltzTraP2, band interpolation and Boltzmann transport (38 atoms, 12 bands, 403 irreducible k-points): 12 s on 4 vCPUs (AMD EPYC).", "Together these used 3.0 vCPU-hours."]}}